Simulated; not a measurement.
{"formula": "Ca3GaP", "space_group": "Pnma", "property": "optical response and colour of a metal", "method": {"name": "r²SCAN+rVV10", "program": "dft", "known_error": "In our tests on 21 metals, its reflectance near 633 nm missed the measured one by 4 percentage points in the median, but by 19 to 28 in copper, TiN and AuAl₂, and in an earlier test by 38 in VN."}, "notes": ["The spectrum is that of independent particles, without local fields or spin–orbit coupling. The free electrons' damping isn't calculated, but taken as 0.1 eV. The transitions between bands are smeared by 0.1 eV, and their lifetimes, which would smooth peaks and dips, are left out.", "A reflectance is a flat surface's at normal incidence, and the colour is that of its mirror reflection in daylight. They and ε are means over polarisations. The film is free-standing and has that mean ε, and the sunlight is AM1.5G. The sphere is far smaller than the wavelength, and a value for a range is a mean over photon energy.", "The lowest plasmon is taken as the first energy at which ε₁ rises through zero with an ε₂ under 2, or under 5 if that zero is sharp. The strongest peak of energy loss can lie far higher."], "structure": {"cell": {"a": 7.284, "b": 4.407, "c": 16.977}, "sites": [["Ca", "4c", 0.0188, 0.25, 0.0991], ["Ca", "4c", 0.1594, 0.25, 0.7079], ["Ca", "4c", 0.364, 0.25, 0.9448], ["Ga", "4c", 0.1425, 0.25, 0.2962], ["P", "4c", 0.2676, 0.25, 0.5406]], "relaxed_in": "r²SCAN+rVV10", "starting_structure": "a calculated one from the Open Quantum Materials Database"}, "values": {"unscreened_plasma_energy_of_free_electrons_eV": 2.72, "least_unscreened_plasma_energy_over_polarisations_eV": 0.59, "polarisation_of_plasmon_and_onset": "along b", "lowest_plasmon_eV": 1.4, "interband_onset_eV": null, "width_of_clear_window_above_plasmon_eV": 0.0, "reflectance_percent": {"450 nm": 30, "550 nm": 38, "633 nm": 46, "650 nm": 46}, "permittivity_at_633_nm": {"ε1": 0.5, "ε2": 12}, "interband_ε2": {"0.5 eV": 13, "0.75 eV": 10, "1 eV": 16, "1.25 eV": 12, "1.5 eV": 9.2, "2 eV": 11, "3 eV": 6.3, "5 eV": 5.5}, "colour_CIELAB": {"L*": 69, "a*": 6, "b*": 11, "C*": 13}, "sunlight_absorbed_by_an_opaque_piece_percent": 56, "daylight_through_a_10_nm_film_percent": 48, "width_of_hyperbolic_range_eV": 0.65, "absorption_of_a_small_sphere_in_water_um2_per_um3": {"400 to 700 nm": 25, "700 to 1350 nm": 8.8}, "mean_interband_ε2_from_800_to_2500_nm": 12}, "ground_state": {"method": "r²SCAN+rVV10", "program": "dft", "energy_above_hull_meV_per_atom": 86, "magnetic_order": "none"}, "notes_on_the_results": {"notes": ["The free electrons' plasma energy is 2.72 eV (2.7 along a, 3.8 along b and 0.6 along c). The plasmon is given for light polarised along b, where the crystal conducts best. With the transitions between bands, the lowest plasmon lies at 1.40 eV, where that polarisation's ε₁ rises through zero and ε₂, with the free electrons' part, is 3.7. With such a loss a zero counts only if its width is under a fifth of its energy, and this one's width is 0.23 eV, which depends on the assumed damping. By axis, the lowest plasmons are: none under 8 eV (a zero at 0.56 eV is too damped) along a, 1.40 eV along b and none under 8 eV (a zero at 0.10 eV is too damped) along c.", "Up to 8 eV, the mean ε₂ of the transitions between bands has local peaks of 16 at 1.0 eV, 12 at 1.8 eV and 7.7 at 3.5 eV. For light polarised along b, the ε₂ of the transitions between bands is already over 1 at 0.3 eV, the lowest energy that is looked at, so no onset is given. It is over 1 at the plasmon, so no clear window, in which it would stay under 1, opens there.", "At 633 nm, by axis, ε is −3.3 + 8.5i along a, −0.34 + 9.5i along b and 5.2 + 17i along c. Depending on the polarisation, it reflects 50% along a, 42% along b and 46% along c, a contrast of 8 points.", "Between 0.5 and 5 eV, a small sphere of it in water absorbs with its most prominent peak at 1.33 eV, where its cross-section for each volume is 13 μm² per μm³ and ε is −2.0 + 4.3i for the polarisation that absorbs most. By 5 eV that cross-section has risen further, to 68. The sphere's plasmon needs ε₁ near −3.5 and a small ε₂.", "From 0.3 eV, the lowest energy that is looked at, to 0.95 eV the crystal is hyperbolic: ε₁ is negative for one polarisation and positive for another, and in both larger in size than ε₂. The loss matters least at 0.68 eV, where ε is 11 + 18i along a, −29 + 13i along b and 15 + 4.3i along c. Its upper end is set by the negative ε₁, and just beyond it ε is −8.7 + 8.8i along b."]}, "run_times": {"this_property": ["r²SCAN+rVV10 single point with independent-particle optics (20 atoms, 112 k-points, 56-point k-mesh for the optics, 307 bands, k·p interpolation between the k-points): 6.6 min on 16 vCPUs (Intel Xeon)."]}}